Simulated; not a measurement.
{"formula": "V3Sn", "space_group": "Pm-3n", "property": "surface energy and work function", "of": {"face": "(1 1 1)", "termination": "half a plane of V, with Sn at 0.73 Å beneath it as cut"}, "method": {"name": "r²SCAN on a slab", "program": "dft", "known_error": "In our r²SCAN tests on four faces of Fe and Ni, work functions were 0.25 to 1.0 eV too low, and Fe's mean surface energy matched measurement; other magnets' are untested."}, "notes": ["The slab was started in the crystal's magnetic order, and no other was tried at the face.", "The surface stress is rough: in our test on one face of a metal, it went from 0.8 to 1.9 N/m with the mesh and the thickness.", "The moments are sizes, for each element's outermost atoms, however deep those lie. Each is within a sphere whose radius is about 0.4 of its atom's shortest bond, so a change in that bond at the face changes the value by that alone.", "The cut leaves half of one plane on each side, and a face that ends in a whole plane can have very different values.", "The cut breaks 34.3 V–V (2.51 to 3.16 Å) and 27.4 V–Sn (2.79 to 2.83 Å) bonds per nm², for the two new faces together.", "The slab is bare and stoichiometric. A learned potential (PET-OMat) chose its cut and starting positions, from which r²SCAN relaxed it. A reconstruction may have been missed, and no other thickness was tried.", "The values leave out spin–orbit coupling.", "The remaining notes are on the crystal's structure and ground state.", "r²SCAN can give a metal moments that are too large, or that the real one lacks, and can choose the wrong order.", "r²SCAN's large moments on V made several metals' volumes over 5% too large in our tests."], "caution": "The crystal's structure or ground state is in some doubt; see the notes after the results.", "structure": {"cell": {"a": 5.027}, "sites": [["V", "6c", 0.25, 0, 0.5], ["Sn", "2a", 0, 0, 0]], "relaxed_in": "r²SCAN", "starting_structure": "a measured one from the Crystallography Open Database", "slab": {"atoms": 64, "thickness_A": 11.6, "surface_cell": {"a": 7.12, "b": 12.28, "gamma": 90.0}}}, "values": {"surface_energy_J_per_m2": 2.12, "work_function_eV": 4.08, "tensile_surface_stress_averaged_over_directions_N_per_m": 1.4, "outer_atoms_move_out_from_slab_middle_A": {"V": -0.24}, "moment_within_spheres_of_topmost_atoms_μB": {"V": 2.13}, "their_moment_within_spheres_in_the_crystal_μB": {"V": 1.51}}, "ground_state": {"method": "r²SCAN", "program": "dft", "energy_above_hull_meV_per_atom": 0, "magnetic_order": "antiferromagnetic"}, "notes_on_the_results": {"notes": ["Another cut of this face gives 2.17 J/m², as the mean of its two sides.", "Another cut of this face gives 2.17 J/m².", "The remaining notes are on the crystal's structure and ground state.", "In its magnetic order, a distortion strains the crystal by up to 0.3% and shifts atoms by up to 0.04 Å, which is averaged out in the structure that is given.", "Spin–orbit coupling takes the ground state's density of states at the Fermi level from 0.18 to 0.30 per eV per atom."]}, "run_times": {"this_property": ["The learned potential PET-OMat, first guess at the structure, which DFT may not use (8 atoms): 7 s on 4 vCPUs (Intel Xeon).", "The learned potential PET-OMat, screening and relaxations of candidate slabs, 3 runs (at most 96 atoms): from 67 s (1 face) to 1.9 min (8 faces) on 16 vCPUs, summing to 4.4 min.", "r²SCAN relaxation in a fixed cell, 8 runs (spin-polarised, cell with vacuum): from 12 min (24 atoms, 48 k-points, 8 steps) to 1.7 h (64 atoms, 18 k-points, 6 steps) on 16 vCPUs, summing to 6.4 h.", "r²SCAN single point, 13 runs (spin-polarised): from 2.0 min (8 atoms, 1,472 k-points) to 42 min (48 atoms, 44 k-points, cell with vacuum) on 16 vCPUs, summing to 2.4 h.", "r²SCAN single point, 2 runs (64 atoms, 40 k-points, spin-polarised, cell with vacuum): 12 to 25 min each on 32 vCPUs (AMD EPYC).", "Together these used 160 vCPU-hours.", "These runs were for 8 cuts of its faces together."]}}